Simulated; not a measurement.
{"formula": "BaSrAs2", "space_group": "P-62m", "property": "orbital make-up of the electronic states", "method": {"name": "r²SCAN+rVV10, with Löwdin's projections of the states", "program": "our DFT code", "known_error": "In our tests on 61 crystals, our DFT code and VASP agreed within 0.05 eV on a centre and 1 point on a share nine times in ten, but another choice of orbitals often changes a share by 10 to 60% of itself, and typically moves a centre by 0.1 eV, or by 0.3 for an early metal's d and 0.7 for a metal's p."}, "notes": ["Our DFT code projects the states on free atoms' orbitals, made orthogonal by Löwdin's method, and our own script averages over energy, so counts and shares are approximate.", "A shell's centre is the mean energy of the middle 80% of its filled states, over all its element's atoms, and its marks are the means around their 10% and 90% points. Its count includes its share of the bonds, so a formally empty shell has one too.", "Energies are from the valence-band top, and states are counted down to −17 eV. A shell may have gaps between its marks, so its centre is a mean and needn't be a level. Weight in a distant band can pull a mark far out, and the centre too.", "The shares of the highest filled and the lowest empty state are means over any states that are degenerate with them. Those within 0.3 eV can differ, since a flatter band nearby can outweigh that state.", "The rest of the states lies in shells that aren't named, such as most elements' outer s, or in no orbital, as between the atoms. Most metals' empty p shells aren't projected on, so their neighbours' counts and shares take in part of that weight.", "The empty d shells of Ba and Sr are projected on for the shares, and not for the counts.", "The d shells of Ba and Sr are wide enough to take in part of the neighbours' states, so their weight in the filled states can be too high.", "These states are calculated without spin–orbit coupling, which would split Ba 5p."], "caution": "The crystal's structure or ground state is in some doubt; see the notes after the results.", "values": {"filled_shells": {"Ba 5p": {"electrons_per_atom": 6.0, "centre_eV": -12.97, "lower_mark_eV": -13.3, "upper_mark_eV": -11.8}, "As 4s": {"electrons_per_atom": 1.8, "centre_eV": -9.65, "lower_mark_eV": -11.9, "upper_mark_eV": -7.9}, "As 4p": {"electrons_per_atom": 4.5, "centre_eV": -1.64, "lower_mark_eV": -3.9, "upper_mark_eV": -0.4}}, "shares_within_0.3_eV_of_the_valence_band_top_percent": {"As 4p": 74, "Sr 4d": 13, "Ba 5d": 10, "the rest": 4}, "shares_within_0.3_eV_of_the_conduction_band_bottom_percent": {"As 4p": 48, "Sr 4d": 27, "As 4s": 15, "Ba 5d": 1, "the rest": 9}, "shares_of_the_highest_filled_state_percent": {"As 4p": 79, "Sr 4d": 10, "Ba 5d": 9, "the rest": 2}, "shares_of_the_lowest_empty_state_percent": {"As 4p": 42, "Sr 4d": 28, "As 4s": 18, "Ba 5d": 1, "the rest": 12}}, "structure": {"cell": {"a": 8.555, "c": 6.297}, "sites": [["Ba", "3f", 0.3098, 0, 0], ["Sr", "3g", 0.6481, 0, 0.5], ["As", "2e", 0, 0, 0.3056], ["As", "4h", "1/3", "2/3", 0.2092]], "relaxed_in": "r²SCAN+rVV10", "starting_structure": "a calculated one from the Open Quantum Materials Database"}, "ground_state": {"method": "r²SCAN+rVV10", "program": "our DFT code", "energy_above_hull_meV_per_atom": 41, "magnetic_order": "none"}, "notes_on_the_results": {"notes": ["The highest energy at which Ba 5p holds most of the states is −12.80 eV, and the next band begins 1.40 eV above that.", "The remaining notes are on the crystal's structure and ground state.", "Another structure of this formula, one from OQMD in space group P-62m too but with its atoms arranged differently, lies 38 meV per atom below the crystal.", "In r²SCAN+rVV10, a gap as narrow as this crystal's is often half the real one, or less."]}, "run_times": {"this_property": ["Our DFT code, r²SCAN+rVV10 single point with density of states, 2 runs (12 atoms, 80 k-points, 576-point k-mesh for the density of states): 33 to 35 s each on 16 vCPUs (AMD EPYC).", "Of these, the runs added for the analysis of the shells (methods run: r²SCAN+rVV10) used 9.3 vCPU-minutes.", "Of these, the runs added for the analysis of the band edges (methods run: r²SCAN+rVV10) used 8.8 vCPU-minutes.", "A calculation may also rest on runs that weren't added for it."]}}